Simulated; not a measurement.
{"formula": "Nb2Ir2GeSi", "space_group": "Pm", "property": "effective masses", "method": {"name": "r²SCAN without spin–orbit coupling or phonons, as the bare bands' conductivity masses, averaged over each edge's carriers at 300 K", "program": "The DFT code and BoltzTraP2 26.3.1", "known_error": "In our tests against HSE06 with spin–orbit coupling, r²SCAN's mean masses were 8% off for the electrons of 12 semiconductors and 13% off for the holes of nine, which were mostly too light."}, "notes": ["A carrier's mass is the harmonic mean over directions.", "The distance to the next band is the least at one k-point, among the states within 0.1 eV of the edge.", "Spin–orbit coupling on its heavy atoms can change the masses markedly.", "Coordinates of k are in the reciprocal axes of the conventional cell.", "The remaining notes are on the crystal's structure and ground state.", "In an intermetallic compound, boride, carbide or silicide of a transition metal, the gap in r²SCAN can be too wide as well as too narrow."], "caution": "Some of these results are doubtful; see the notes after them.", "structure": {"cell": {"a": 10.31, "b": 4.208, "c": 10.312, "beta": 109.46}, "sites": [["Nb", "1a", 0, 0, 0], ["Nb", "1a", 0.2485, 0, 0.7506], ["Nb", "1a", 0.4975, 0, 0.497], ["Nb", "1a", 0.7507, 0, 0.2496], ["Nb", "1b", 0.1243, 0.5, 0.3738], ["Nb", "1b", 0.3743, 0.5, 0.1236], ["Nb", "1b", 0.6254, 0.5, 0.8754], ["Nb", "1b", 0.8725, 0.5, 0.6242], ["Ir", "1a", 0.0011, 0, 0.2474], ["Ir", "1a", 0.2468, 0, 0.9997], ["Ir", "1a", 0.4993, 0, 0.7495], ["Ir", "1a", 0.7447, 0, 0.4958], ["Ir", "1b", 0.1228, 0.5, 0.6282], ["Ir", "1b", 0.3731, 0.5, 0.3694], ["Ir", "1b", 0.6287, 0.5, 0.1276], ["Ir", "1b", 0.8771, 0.5, 0.8773], ["Ge", "1a", 0.5, 0, 0.0001], ["Ge", "1a", 0.7491, 0, 0.7492], ["Ge", "1a", 0.9986, 0, 0.4994], ["Ge", "1b", 0.3734, 0.5, 0.6237], ["Si", "1a", 0.2491, 0, 0.2482], ["Si", "1b", 0.1237, 0.5, 0.875], ["Si", "1b", 0.6237, 0.5, 0.3731], ["Si", "1b", 0.8757, 0.5, 0.1248]], "relaxed_in": "r²SCAN", "starting_structure": "a calculated one from the Open Quantum Materials Database"}, "values": {"electron_mass_mₑ": 0.28, "electron_masses_by_direction_mₑ": {"along [101]": 0.25, "along b": 0.29, "along [10−1]": 0.29}, "electron_density_of_states_mass_mₑ": 0.39, "effective_density_of_conduction_states_at_300_K_per_cm3": 6.1e+18, "conduction_bottom_at": "zone-boundary point k = (0, 0.5, 0)", "distance_to_the_next_conduction_band_eV": 0.04, "hole_mass_mₑ": 0.74, "hole_masses_by_direction_mₑ": {"at 4° from [101]": 0.73, "along b": 0.74, "at 4° from [10−1]": 0.75}, "hole_density_of_states_mass_mₑ": 1.9, "effective_density_of_valence_states_at_300_K_per_cm3": 6.6e+19, "valence_top_at": "zone-boundary point k = (0.5, 0.5, −0.5)", "distance_to_the_next_valence_band_eV": 0.0}, "ground_state": {"method": "r²SCAN", "program": "dft", "energy_above_hull_meV_per_atom": 45, "magnetic_order": "none"}, "notes_on_the_results": {"notes": ["HSE06 puts the valence top at zone-boundary point k = (0.5, 0, −0.5), so the holes' masses may differ from these."]}, "run_times": {"this_property": ["r²SCAN single point with band energies, 6 runs (24 atoms, 60 k-points): from 46 s (bands at 42 k-points) to 3.6 min (bands at 320 k-points) on 16 vCPUs (Intel Xeon), summing to 16 min.", "BoltzTraP2, band interpolation and Boltzmann transport (24 atoms, 10 bands, 794 irreducible k-points): 19 s on 4 vCPUs (Intel Xeon).", "Together these used 4.4 vCPU-hours."]}}